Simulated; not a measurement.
{"property": "charge levels of a point defect", "host": "silicon", "formula": "Si", "space_group": "Fd-3m", "defect": "Ag on a site of Si", "symbol": "Ag_Si", "method": "The defects' values and the gaps are calculated by DFT, and not measured. The main ones are the hybrid HSE06's, with r²SCAN's beside them where those were obtained. The program is the DFT code, a plane-wave PAW code, at 420 eV, with one mean-value k-point in each supercell. In every functional the cell is held at r²SCAN's lattice, and the host's sites and the distances between them are r²SCAN's. At each charge r²SCAN relaxed many starts in the small cell (sites, bonds made or broken, spins and random moves), and the best of those in the main cell. HSE06 then relaxed the best few at the charges that might be stable, with further starts where a carrier might settle on one atom. In the main cell the lowest states' energies add r²SCAN's change from that k-point to a 2×2×2 mesh. Charged cells have Kumagai and Oba's correction (Phys. Rev. B 89, 195205), by our own code, with the static permittivity. Band edges are the perfect crystal's in the same functional, a hybrid's from a coarse mesh plus r²SCAN's change to a fine one, and they aren't shifted to the measured gap. As a check of the size, r²SCAN's lowest structures were relaxed again in the large cell. There is no spin–orbit coupling, dispersion term or vibrational energy. Each run's spin is collinear and fixed. Open shells with no net spin were tried only on dangling bonds in a covalent crystal, or where some moments had turned over by themselves. Holes on separate anions were mostly tried only with parallel spins, so their net spin is undecided.", "known_error": "Against 60 measured levels of pairs, most of them in Si and none a deep one in an oxide, this method's HSE06 missed by 0.09 eV on average and by at most 0.42, so close levels or spins may be in the wrong order, and 14 of the 60 came out metastable or at or beyond a band's edge. Against 18 measured binding energies HSE06 missed by 0.21 eV on average and by at most 0.74, nearly always binding too strongly. Other functionals' values weren't checked against measurements. Levels in wide-gap oxides and nitrides are probably less sure, since they move with the share of exact exchange. The large cell moved about 95% of r²SCAN's levels and bindings by 0.09 eV or less, though it tends to move a layered host's further. Searching 61 defects again, with three times the random moves, found a lower state in HSE06 for 5 of them, by 0.2 to 0.5 eV, and at 7 of 183 stable charges.", "definitions": "Each charge has the lowest sites, shape and spin that were found for it, so a level may join states on unlike sites. Levels are thermodynamic. Stable charges, structures and unlabelled values are HSE06's. A level at or just beyond an edge is of a localised state, and may lie inside the real gap, above all where HSE06's is too narrow. Another functional's values are for the same charges, from its own valence band, and may lie outside its own gap. They're left out where no such state was obtained in it, or its lowest isn't counted. A state isn't counted if a carrier has over 30% of its weight spread on the far half of the atoms, so shallow, hydrogen-like levels are missing, and such a donor or acceptor shows as charged across the gap. Nor is one in which the host breaks down at an extreme charge, by joining its anions with more holes than the parts bring or by further atoms leaving their sites, though most that have a milder charge's shape do count, as do most pairs with v_O at +2. Such states weren't searched in full. A state's energy is its cell's less the perfect cell's, with its electrons exchanged at the valence band's top and no reservoir for its atoms. Its nearest atoms are in Å from its middle. An atom's moment is the spin in its share of the cell, which can be a neighbour's dangling bond's. A small v is a vacancy.", "notes_with_values_in_HSE06_unless_they_name_another_method": ["Some of these results are doubtful; see the notes after them."], "band_gap_eV": {"HSE06": 1.14, "r2SCAN": 0.77}, "stable_charges_in_HSE06": [1, 0, -1, -2], "charge_transition_levels": [{"transition": "(+1/0)", "above_valence_band_eV": {"HSE06": 0.16, "r2SCAN": 0.06, "r2SCAN_in_the_large_cell": 0.08}, "below_conduction_band_in_HSE06_eV": 0.98}, {"transition": "(0/-1)", "above_valence_band_eV": {"HSE06": 0.79, "r2SCAN": 0.57, "r2SCAN_in_the_large_cell": 0.56}, "below_conduction_band_in_HSE06_eV": 0.35}, {"transition": "(-1/-2)", "above_valence_band_eV": {"HSE06": 1.12, "r2SCAN": 0.91, "r2SCAN_in_the_large_cell": 0.9}, "below_conduction_band_in_HSE06_eV": 0.03}], "levels_at_or_just_beyond_an_edge_in_HSE06": [{"transition": "(+2/+1)", "above_valence_band_eV": {"HSE06": -0.08, "r2SCAN": -0.15, "r2SCAN_in_the_large_cell": -0.11}, "below_conduction_band_in_HSE06_eV": 1.22}], "states": [{"method": "HSE06, with r²SCAN's change to the finer mesh in its energy", "charge": 3, "stable_for_fermi_levels_eV": null, "net_spin_μB": 0, "structure": "One Ag lies on a 4-fold site of Si, with 4 Si at 2.55 to 2.58 Å.", "energy_eV": {"HSE06": -6954.205}, "of_which_Kumagai_Oba_correction_eV": 0.866}, {"method": "HSE06, with r²SCAN's change to the finer mesh in its energy", "charge": 2, "stable_for_fermi_levels_eV": null, "net_spin_μB": 1, "structure": "One Ag lies on a 4-fold site of Si, with 4 Si at 2.50 to 2.53 Å. Its largest moments, in μB, are 0.34 on Si and 0.17 on Ag.", "energy_eV": {"HSE06": -6954.556}, "of_which_Kumagai_Oba_correction_eV": 0.403}, {"method": "HSE06, with r²SCAN's change to the finer mesh in its energy", "charge": 1, "stable_for_fermi_levels_eV": [0.0, 0.16], "net_spin_μB": 2, "structure": "One Ag lies on a 4-fold site of Si, with 4 Si at 2.48 to 2.53 Å. Its largest moments, in μB, are 0.34 on Si, 0.32 on Ag, 0.28 on Si and 0.26 on Si.", "energy_eV": {"HSE06": -6954.634}, "of_which_Kumagai_Oba_correction_eV": 0.117, "nearest_atoms": ["Ag 0.00 0.00 0.00", "Si -1.38 1.36 -1.55", "Si 1.54 1.37 1.39", "Si -1.41 -1.51 1.40", "Si 1.46 -1.44 -1.49"], "next_state_found": {"method": "HSE06, with r²SCAN's change to the finer mesh in its energy", "higher_by_eV": {"HSE06": 0.05}, "net_spin_μB": 0, "structure": "One Ag lies on a 4-fold site of Si, with 4 Si at 2.43 to 2.53 Å."}}, {"method": "HSE06, with r²SCAN's change to the finer mesh in its energy", "charge": 0, "stable_for_fermi_levels_eV": [0.16, 0.79], "net_spin_μB": 3, "structure": "One Ag lies on a 4-fold site of Si, with 4 Si at 2.47 to 2.48 Å. Its largest moments, in μB, are 0.47 on Ag, 0.34 on Si, 0.33 on Si, 0.33 on Si and 0.33 on Si.", "energy_eV": {"HSE06": -6954.472}, "of_which_Kumagai_Oba_correction_eV": 0, "nearest_atoms": ["Ag 0.00 0.00 0.00", "Si -1.43 -1.42 -1.43", "Si -1.43 1.44 1.43", "Si 1.43 1.43 -1.43", "Si 1.44 -1.43 1.43"], "next_state_found": {"method": "HSE06, with r²SCAN's change to the finer mesh in its energy", "higher_by_eV": {"HSE06": 0.16}, "net_spin_μB": 1, "structure": "One Ag lies on a 4-fold site of Si, with 4 Si at 2.42 to 2.49 Å. Its largest moments, in μB, are 0.26 on Si, 0.26 on Si, -0.18 on Si, 0.16 on Ag and 0.11 on Si."}}, {"method": "HSE06, with r²SCAN's change to the finer mesh in its energy", "charge": -1, "stable_for_fermi_levels_eV": [0.79, 1.12], "net_spin_μB": 2, "structure": "One Ag lies on a 4-fold site of Si, with 4 Si at 2.41 to 2.45 Å. Its largest moments, in μB, are 0.32 on Ag, 0.29 on Si, 0.29 on Si and 0.29 on Si.", "energy_eV": {"HSE06": -6953.681}, "of_which_Kumagai_Oba_correction_eV": 0.072, "nearest_atoms": ["Ag 0.00 0.00 0.00", "Si 1.39 1.39 -1.39", "Si -1.47 -1.47 -1.30", "Si -1.47 1.31 1.47", "Si 1.31 -1.47 1.47"], "next_state_found": {"method": "HSE06, with r²SCAN's change to the finer mesh in its energy", "higher_by_eV": {"HSE06": 0.0}, "net_spin_μB": 0, "structure": "One Ag lies on a 4-fold site of Si, with 4 Si at 2.42 to 2.43 Å."}}, {"method": "HSE06, with r²SCAN's change to the finer mesh in its energy", "charge": -2, "stable_for_fermi_levels_eV": [1.12, 1.14], "net_spin_μB": 1, "structure": "One Ag lies on a 4-fold site of Si, with 4 Si at 2.40 to 2.43 Å. Its largest moments, in μB, are 0.26 on Si, 0.17 on Ag and 0.14 on Si.", "energy_eV": {"HSE06": -6952.563}, "of_which_Kumagai_Oba_correction_eV": 0.341, "nearest_atoms": ["Ag 0.00 0.00 0.00", "Si -1.35 1.34 -1.46", "Si -1.34 -1.43 1.39", "Si 1.52 1.30 1.34", "Si 1.48 -1.35 -1.37"]}, {"method": "HSE06, with r²SCAN's change to the finer mesh in its energy", "charge": -3, "stable_for_fermi_levels_eV": null, "net_spin_μB": 0, "structure": "One Ag lies on a 4-fold site of Si, with 4 Si at 2.38 to 2.39 Å.", "energy_eV": {"HSE06": -6951.097}, "of_which_Kumagai_Oba_correction_eV": 0.804}], "search": {"charges_tried": [-5, -4, -3, -2, -1, 0, 1, 2, 3, 4, 5], "r2SCAN_relaxations_in_the_small_cell": 430, "r2SCAN_relaxations_in_the_main_cell": 21, "HSE06_relaxations": 11}, "host_crystal": {"lattice": "relaxed in r²SCAN", "primitive_cell_Å": ["0.0000 2.7221 -2.7221", "-2.7221 -2.7221 0.0000", "0.0000 2.7221 2.7221"], "atoms_Å": ["Si -2.0415 0.6805 -2.0416", "Si -0.6805 2.0416 2.0416"], "static_permittivity_in_r2SCAN_xx_yy_zz": [11.7, 11.7, 11.7], "supercells": {"small": {"atoms": 64, "nearest_image_Å": 10.9}, "main": {"atoms": 216, "nearest_image_Å": 16.3, "matrix": [[-3, -6, -3], [-3, 0, 3], [-3, 0, -3]], "k_point": [0.23, -0.23, -0.25]}, "large": {"atoms": 512, "nearest_image_Å": 21.8}}}, "notes_on_the_results": {"notes_with_values_in_HSE06_unless_they_name_another_method": ["Ag_Si(+1) has another spin within 0.1 eV, so its spin is undecided.", "Ag_Si(-1) has another spin within 0.1 eV, so its spin is undecided."]}, "run_times": ["search of many r²SCAN relaxations, four at a time, in the small cell, 11 runs (64 atoms): 219 to 1,294 s each on 16 vCPUs (AMD EPYC).", "r²SCAN relaxation, in the main cell, 22 runs: 70 to 346 s each on 8 vCPUs (AMD EPYC).", "HSE06 band edges, in the primitive cell (2 atoms): 7 s on 32 vCPUs (AMD EPYC).", "r²SCAN band edges, in the primitive cell, 2 runs (2 atoms): 6 to 14 s each on 32 vCPUs (AMD EPYC).", "HSE06 relaxation, in the main cell, 12 runs: 7 to 22 s each on one H100.", "r²SCAN single point, in the main cell on 2×2×2 k-points, 21 runs: 87 to 353 s each on 16 vCPUs (AMD EPYC).", "r²SCAN single point, in the main cell, 10 runs: 70 to 187 s each on 8 vCPUs (AMD EPYC).", "r²SCAN relaxation, in the large cell: 113 s on 32 vCPUs (AMD EPYC).", "r²SCAN relaxation, in the large cell, 7 runs: 9 to 18 s each on one H100."]}